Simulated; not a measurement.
{"material": "amorphous B₁O₁.₀₉N₀.₂₇ on 4H-SiC", "family": "amorphous insulators on GaN and silicon carbide", "design": {"channel": "4H-SiC", "host": "B", "guest": null, "share": 0.1, "nitrogen": 0.2}, "what": "one periodic stack of amorphous B₁O₁.₀₉N₀.₂₇ and 4H-SiC(0001), with two interfaces", "formula": "B55C120H24N17O69Si120", "method": "Quenched from the melt with the learned potential PET-MAD, and partly relaxed in r²SCAN with the channel's inner planes held. The barriers use this stack's line-up, HSE06 edges for the channel, and dielectric-dependent PBE0 edges for the vibrating glass. The channel is two mirrored halves, whose backs are capped with hydrogen and face each other across a gap.", "check_against_measurements": {"summary": "Barriers for holes were compared with 18 photoemission values from three groups, mostly of simple oxides on GaN. A change of insulator within one group's values was 0.63 eV off, against 1.03 eV for predicting no change, but among the metal oxides alone it was hardly better than predicting no change. Barriers for electrons failed the same check (1.6 eV off, no better than no change), and oxynitrides, the interface's own dipole and the other properties are unchecked.", "properties": {"barrier for holes": {"bar": "missed, with an error in a change of 0.63 eV, where 0.5 was allowed and predicting no change gives 1.03", "least_change_taken_as_resolved": "0.65 eV"}}, "failed": {"barrier for electrons": "an error in a change of 1.63 eV, against a bar of 0.50 and 1.60 for predicting no change"}}, "known_limit": "Against 12 measured cases on GaN and SiC, ten of this method's conduction edges were within about 0.8 eV, as often high as low. MgO's was about 3 eV too low, and that of an oxide of Al and Ti 1.5 eV too high. So a change in the barrier for electrons between insulators was no better than predicting none.", "caveats": ["By our own rule, a cell is partly crystallised if its cations' strongest Bragg peak is over half a perfect crystal's. Glassy ones have 0.15 to 0.4 of it, and some lie between.", "The hybrid's gaps of these glasses can miss those of real films by about 2 eV either way. Silica's is 9.9 eV against a measured 8.9 (Afanas'ev and Stesmans, 2000), and MgO's barriers on GaN are 2.3 eV for holes and 0.1 for electrons, against a measured 1.2 and 2.8 (Supardan and colleagues, 2019)."], "quench_ps": 13.8, "partly_crystallised": false, "strongest_bragg_peak_of_the_cations": 0.207, "barriers_ev": {"electrons": 2.622, "holes": 2.606}, "r2scan_gap_at_one_k_point_ev": 2.441, "largest_force_left_ev_angstrom": 0.116, "structure_from_learned_potential": {"lattice_angstrom": [[9.228, 5.328, 0.0], [-9.228, 5.328, 0.0], [0.0, 0.0, 46.7]], "sites_fractional": [["Si", 0.0001, 0.5019, 0.5873], ["Si", 0.1662, 0.8342, 0.5852], ["Si", 0.0063, 0.0041, 0.5856], ["Si", 0.1662, 0.3345, 0.5879], ["Si", 0.3342, 0.6738, 0.587], ["Si", 0.3378, 0.1693, 0.5859], ["Si", 0.5, 0.506, 0.5869], ["Si", 0.6747, 0.8427, 0.5869], ["Si", 0.5006, 0.01, 0.5872], ["Si", 0.6617, 0.3333, 0.5868], ["Si", 0.8308, 0.6751, 0.5868], ["Si", 0.8307, 0.1645, 0.5861], ["C", 0.1662, 0.6671, 0.5728], ["C", 0.3327, 0.001, 0.5721], ["C", 0.1708, 0.1716, 0.5736], ["C", 0.3316, 0.5041, 0.5746], ["C", 0.5039, 0.8408, 0.575], ["C", 0.5, 0.3397, 0.5726], ["C", 0.6651, 0.6719, 0.573], ["C", 0.8391, 0.0043, 0.5723], ["C", 0.6682, 0.1705, 0.5726], ["C", 0.8322, 0.5045, 0.5756], ["C", 0.0004, 0.8351, 0.5728], ["C", 0.9989, 0.3339, 0.5744], ["Si", 0.1666, 0.6664, 0.5327], ["Si", 0.3334, 0.0001, 0.5325], ["Si", 0.1675, 0.1677, 0.5329], ["Si", 0.3328, 0.5006, 0.5334], ["Si", 0.5008, 0.835, 0.5335], ["Si", 0.5, 0.3346, 0.5327], ["Si", 0.6662, 0.6675, 0.5328], ["Si", 0.8342, 0.0005, 0.5325], ["Si", 0.6667, 0.1671, 0.5327], ["Si", 0.833, 0.5007, 0.5337], ["Si", 0.9999, 0.8335, 0.5326], ["Si", 0.9998, 0.3333, 0.5333], ["C", 0.1667, 0.5, 0.5195], ["C", 0.3333, 0.8333, 0.5195], ["C", 0.1667, 1.0, 0.5195], ["C", 0.3333, 0.3333, 0.5195], ["C", 0.5, 0.6667, 0.5195], ["C", 0.5, 0.1667, 0.5195], ["C", 0.6667, 0.5, 0.5195], ["C", 0.8333, 0.8333, 0.5195], ["C", 0.6667, 1.0, 0.5195], ["C", 0.8333, 0.3333, 0.5195], ["C", 0.0, 0.6667, 0.5195], ["C", 0.0, 0.1667, 0.5195], ["Si", 0.1667, 0.5, 0.479], ["Si", 0.3333, 0.8333, 0.479], ["Si", 0.1667, 1.0, 0.479], ["Si", 0.3333, 0.3333, 0.479], ["Si", 0.5, 0.6667, 0.479], ["Si", 0.5, 0.1667, 0.479], ["Si", 0.6667, 0.5, 0.479], ["Si", 0.8333, 0.8333, 0.479], ["Si", 0.6667, 1.0, 0.479], ["Si", 0.8333, 0.3333, 0.479], ["Si", 0.0, 0.6667, 0.479], ["Si", 0.0, 0.1667, 0.479], ["C", 0.1667, 0.6667, 0.4655], ["C", 0.3333, 0.0, 0.4655], ["C", 0.1667, 0.1667, 0.4655], ["C", 0.3333, 0.5, 0.4655], ["C", 0.5, 0.8333, 0.4655], ["C", 0.5, 0.3333, 0.4655], ["C", 0.6667, 0.6667, 0.4655], ["C", 0.8333, 0.0, 0.4655], ["C", 0.6667, 0.1667, 0.4655], ["C", 0.8333, 0.5, 0.4655], ["C", 0.0, 0.8333, 0.4655], ["C", 0.0, 0.3333, 0.4655], ["Si", 0.1667, 0.6667, 0.4251], ["Si", 0.3333, 0.0, 0.4251], ["Si", 0.1667, 0.1667, 0.4251], ["Si", 0.3333, 0.5, 0.4251], ["Si", 0.5, 0.8333, 0.4251], ["Si", 0.5, 0.3333, 0.4251], ["Si", 0.6667, 0.6667, 0.4251], ["Si", 0.8333, 0.0, 0.4251], ["Si", 0.6667, 0.1667, 0.4251], ["Si", 0.8333, 0.5, 0.4251], ["Si", 0.0, 0.8333, 0.4251], ["Si", 0.0, 0.3333, 0.4251], ["C", 1.0, 0.5, 0.4117], ["C", 0.1667, 0.8333, 0.4117], ["C", 0.0, 0.0, 0.4117], ["C", 0.1667, 0.3333, 0.4117], ["C", 0.3333, 0.6667, 0.4117], ["C", 0.3333, 0.1667, 0.4117], ["C", 0.5, 0.5, 0.4117], ["C", 0.6667, 0.8333, 0.4117], ["C", 0.5, 1.0, 0.4117], ["C", 0.6667, 0.3333, 0.4117], ["C", 0.8333, 0.6667, 0.4117], ["C", 0.8333, 0.1667, 0.4117], ["Si", 1.0, 0.5, 0.3711], ["Si", 0.1667, 0.8333, 0.3711], ["Si", 0.0, 0.0, 0.3711], ["Si", 0.1667, 0.3333, 0.3711], ["Si", 0.3333, 0.6667, 0.3711], ["Si", 0.3333, 0.1667, 0.3711], ["Si", 0.5, 0.5, 0.3711], ["Si", 0.6667, 0.8333, 0.3711], ["Si", 0.5, 1.0, 0.3711], ["Si", 0.6667, 0.3333, 0.3711], ["Si", 0.8333, 0.6667, 0.3711], ["Si", 0.8333, 0.1667, 0.3711], ["C", 0.1667, 0.6667, 0.3576], ["C", 0.3333, 0.0, 0.3576], ["C", 0.1667, 0.1667, 0.3576], ["C", 0.3333, 0.5, 0.3576], ["C", 0.5, 0.8333, 0.3576], ["C", 0.5, 0.3333, 0.3576], ["C", 0.6667, 0.6667, 0.3576], ["C", 0.8333, 0.0, 0.3576], ["C", 0.6667, 0.1667, 0.3576], ["C", 0.8333, 0.5, 0.3576], ["C", 0.0, 0.8333, 0.3576], ["C", 0.0, 0.3333, 0.3576], ["H", 0.1667, 0.6667, 0.3347], ["H", 0.3333, 0.0, 0.3347], ["H", 0.1667, 0.1667, 0.3347], ["H", 0.3333, 0.5, 0.3347], ["H", 0.5, 0.8333, 0.3347], ["H", 0.5, 0.3333, 0.3347], ["H", 0.6667, 0.6667, 0.3347], ["H", 0.8333, 0.0, 0.3347], ["H", 0.6667, 0.1667, 0.3347], ["H", 0.8333, 0.5, 0.3347], ["H", 0.0, 0.8333, 0.3347], ["H", 0.0, 0.3333, 0.3347], ["Si", 0.0013, 0.5036, 0.0014], ["Si", 0.1638, 0.8356, 0.0005], ["Si", 0.9959, 0.0021, 0.0007], ["Si", 0.1607, 0.33, 0.0019], ["Si", 0.3243, 0.6582, 0.0009], ["Si", 0.3331, 0.1667, 0.0005], ["Si", 0.4882, 0.5008, 0.9983], ["Si", 0.6652, 0.8384, 0.0006], ["Si", 0.4957, 0.0004, 0.0004], ["Si", 0.661, 0.3307, 0.9997], ["Si", 0.8262, 0.6647, 0.9981], ["Si", 0.8336, 0.1686, 0.0017], ["C", 0.1654, 0.6704, 0.0144], ["C", 0.3303, 0.9999, 0.0143], ["C", 0.1659, 0.165, 0.0139], ["C", 0.3273, 0.496, 0.0148], ["C", 0.4938, 0.8311, 0.0123], ["C", 0.4977, 0.3376, 0.0128], ["C", 0.6607, 0.6661, 0.0117], ["C", 0.8312, 0.0009, 0.015], ["C", 0.6649, 0.1663, 0.0136], ["C", 0.8295, 0.4993, 0.0117], ["C", 0.9937, 0.8322, 0.012], ["C", 0.9982, 0.336, 0.015], ["Si", 0.167, 0.6677, 0.0544], ["Si", 0.3328, 0.9999, 0.0543], ["Si", 0.1671, 0.1663, 0.0542], ["Si", 0.3325, 0.4989, 0.0545], ["Si", 0.4988, 0.8332, 0.0536], ["Si", 0.4995, 0.3347, 0.0536], ["Si", 0.6655, 0.6662, 0.0532], ["Si", 0.833, 0.0, 0.0546], ["Si", 0.6665, 0.1667, 0.0541], ["Si", 0.8321, 0.4997, 0.0534], ["Si", 0.9985, 0.833, 0.0535], ["Si", 0.9999, 0.3341, 0.0547], ["C", 0.1667, 0.5, 0.0673], ["C", 0.3333, 0.8333, 0.0673], ["C", 0.1667, 1.0, 0.0673], ["C", 0.3333, 0.3333, 0.0673], ["C", 0.5, 0.6667, 0.0673], ["C", 0.5, 0.1667, 0.0673], ["C", 0.6667, 0.5, 0.0673], ["C", 0.8333, 0.8333, 0.0673], ["C", 0.6667, 1.0, 0.0673], ["C", 0.8333, 0.3333, 0.0673], ["C", 0.0, 0.6667, 0.0673], ["C", 0.0, 0.1667, 0.0673], ["Si", 0.1667, 0.5, 0.1078], ["Si", 0.3333, 0.8333, 0.1078], ["Si", 0.1667, 1.0, 0.1078], ["Si", 0.3333, 0.3333, 0.1078], ["Si", 0.5, 0.6667, 0.1078], ["Si", 0.5, 0.1667, 0.1078], ["Si", 0.6667, 0.5, 0.1078], ["Si", 0.8333, 0.8333, 0.1078], ["Si", 0.6667, 1.0, 0.1078], ["Si", 0.8333, 0.3333, 0.1078], ["Si", 0.0, 0.6667, 0.1078], ["Si", 0.0, 0.1667, 0.1078], ["C", 0.1667, 0.6667, 0.1213], ["C", 0.3333, 0.0, 0.1213], ["C", 0.1667, 0.1667, 0.1213], ["C", 0.3333, 0.5, 0.1213], ["C", 0.5, 0.8333, 0.1213], ["C", 0.5, 0.3333, 0.1213], ["C", 0.6667, 0.6667, 0.1213], ["C", 0.8333, 0.0, 0.1213], ["C", 0.6667, 0.1667, 0.1213], ["C", 0.8333, 0.5, 0.1213], ["C", 0.0, 0.8333, 0.1213], ["C", 0.0, 0.3333, 0.1213], ["Si", 0.1667, 0.6667, 0.1618], ["Si", 0.3333, 0.0, 0.1618], ["Si", 0.1667, 0.1667, 0.1618], ["Si", 0.3333, 0.5, 0.1618], ["Si", 0.5, 0.8333, 0.1618], ["Si", 0.5, 0.3333, 0.1618], ["Si", 0.6667, 0.6667, 0.1618], ["Si", 0.8333, 0.0, 0.1618], ["Si", 0.6667, 0.1667, 0.1618], ["Si", 0.8333, 0.5, 0.1618], ["Si", 0.0, 0.8333, 0.1618], ["Si", 0.0, 0.3333, 0.1618], ["C", 1.0, 0.5, 0.1751], ["C", 0.1667, 0.8333, 0.1751], ["C", 0.0, 0.0, 0.1751], ["C", 0.1667, 0.3333, 0.1751], ["C", 0.3333, 0.6667, 0.1751], ["C", 0.3333, 0.1667, 0.1751], ["C", 0.5, 0.5, 0.1751], ["C", 0.6667, 0.8333, 0.1751], ["C", 0.5, 1.0, 0.1751], ["C", 0.6667, 0.3333, 0.1751], ["C", 0.8333, 0.6667, 0.1751], ["C", 0.8333, 0.1667, 0.1751], ["Si", 1.0, 0.5, 0.2157], ["Si", 0.1667, 0.8333, 0.2157], ["Si", 0.0, 0.0, 0.2157], ["Si", 0.1667, 0.3333, 0.2157], ["Si", 0.3333, 0.6667, 0.2157], ["Si", 0.3333, 0.1667, 0.2157], ["Si", 0.5, 0.5, 0.2157], ["Si", 0.6667, 0.8333, 0.2157], ["Si", 0.5, 1.0, 0.2157], ["Si", 0.6667, 0.3333, 0.2157], ["Si", 0.8333, 0.6667, 0.2157], ["Si", 0.8333, 0.1667, 0.2157], ["C", 0.1667, 0.6667, 0.2292], ["C", 0.3333, 0.0, 0.2292], ["C", 0.1667, 0.1667, 0.2292], ["C", 0.3333, 0.5, 0.2292], ["C", 0.5, 0.8333, 0.2292], ["C", 0.5, 0.3333, 0.2292], ["C", 0.6667, 0.6667, 0.2292], ["C", 0.8333, 0.0, 0.2292], ["C", 0.6667, 0.1667, 0.2292], ["C", 0.8333, 0.5, 0.2292], ["C", 0.0, 0.8333, 0.2292], ["C", 0.0, 0.3333, 0.2292], ["H", 0.1667, 0.6667, 0.2521], ["H", 0.3333, 0.0, 0.2521], ["H", 0.1667, 0.1667, 0.2521], ["H", 0.3333, 0.5, 0.2521], ["H", 0.5, 0.8333, 0.2521], ["H", 0.5, 0.3333, 0.2521], ["H", 0.6667, 0.6667, 0.2521], ["H", 0.8333, 0.0, 0.2521], ["H", 0.6667, 0.1667, 0.2521], ["H", 0.8333, 0.5, 0.2521], ["H", 0.0, 0.8333, 0.2521], ["H", 0.0, 0.3333, 0.2521], ["O", 0.1655, 0.8396, 0.9656], ["O", 0.7122, 0.779, 0.8859], ["B", 0.4135, 0.8266, 0.7568], ["O", 0.0253, 0.5256, 0.9666], ["O", 0.4497, 0.5025, 0.9634], ["O", 0.4367, 0.3402, 0.7335], ["O", 0.8311, 0.4672, 0.8189], ["O", 0.565, 0.6677, 0.834], ["B", 0.6505, 0.8779, 0.9388], ["O", 0.1147, 0.3668, 0.6711], ["N", 0.724, 0.1764, 0.7092], ["B", 0.5234, 0.96, 0.8758], ["B", 0.3845, 0.1924, 0.735], ["B", 0.7735, 0.7837, 0.636], ["O", 0.1662, 0.3322, 0.6229], ["B", 0.3586, 0.6276, 0.7219], ["B", 0.1285, 0.5559, 0.8641], ["N", 0.5224, 0.9843, 0.6957], ["B", 0.7596, 0.1036, 0.9025], ["O", 0.2936, 0.3878, 0.7647], ["O", 0.386, 0.5904, 0.7959], ["O", 0.785, 0.7835, 0.6654], ["O", 0.9892, 0.789, 0.9283], ["B", 0.6807, 0.0649, 0.6875], ["O", 0.1249, 0.9473, 0.8073], ["O", 0.8089, 0.652, 0.9632], ["B", 0.9538, 0.3198, 0.8805], ["B", 0.0887, 0.0405, 0.6462], ["B", 0.3992, 0.4362, 0.7437], ["O", 0.9944, 0.0373, 0.9659], ["B", 0.4781, 0.6895, 0.8154], ["N", 0.8525, 0.3188, 0.8589], ["B", 0.1554, 0.5837, 0.9526], ["B", 0.49, 0.5127, 0.6503], ["O", 0.359, 0.1629, 0.6201], ["O", 0.4923, 0.1571, 0.7296], ["O", 0.053, 0.5345, 0.8393], ["B", 0.3461, 0.2976, 0.8424], ["O", 0.74, 0.0286, 0.6661], ["B", 0.3628, 0.826, 0.8066], ["B", 0.658, 0.7306, 0.6801], ["O", 0.5608, 0.9105, 0.7559], ["O", 0.8201, 0.7036, 0.6212], ["O", 0.6105, 0.5384, 0.8712], ["O", 0.6094, 0.1909, 0.8378], ["O", 0.1279, 0.2956, 0.967], ["O", 0.5297, 0.6277, 0.6685], ["O", 0.9009, 0.2149, 0.9015], ["O", 0.163, 0.3737, 0.8056], ["B", 0.29, 0.8213, 0.8552], ["O", 0.9254, 0.7139, 0.8044], ["O", 0.0134, 0.4998, 0.6221], ["O", 0.136, 0.9603, 0.6612], ["O", 0.3751, 0.0881, 0.8158], ["O", 0.0946, 0.5747, 0.6697], ["O", 0.3419, 0.7335, 0.735], ["O", 0.2248, 0.8491, 0.9168], ["B", 0.9505, 0.4497, 0.762], ["O", 0.8528, 0.4997, 0.6563], ["N", 0.1782, 0.8193, 0.6216], ["O", 0.8139, 0.1371, 0.6213], ["N", 0.813, 0.9614, 0.7665], ["B", 0.9127, 0.5824, 0.801], ["B", 0.2397, 0.0754, 0.8151], ["N", 0.4637, 0.585, 0.7332], ["O", 0.2892, 0.4686, 0.9226], ["O", 0.9834, 0.125, 0.8055], ["N", 0.7136, 0.8695, 0.6238], ["B", 0.4083, 0.919, 0.6788], ["O", 0.3654, 0.1625, 0.9656], ["N", 0.6548, 0.0956, 0.8818], ["O", 0.4976, 0.19, 0.662], ["O", 0.673, 0.8646, 0.9665], ["B", 0.5695, 0.1151, 0.7142], ["B", 0.475, 0.1736, 0.8362], ["B", 0.0168, 0.8451, 0.7914], ["B", 0.8511, 0.6867, 0.9353], ["O", 0.5563, 0.7557, 0.9239], ["O", 0.8706, 0.1741, 0.9672], ["B", 0.4953, 0.1728, 0.631], ["B", 0.187, 0.4915, 0.9092], ["O", 0.5036, 0.5322, 0.6215], ["B", 0.2832, 0.4528, 0.7889], ["O", 0.7243, 0.7147, 0.7502], ["O", 0.4865, 0.8219, 0.8153], ["N", 0.1536, 0.5954, 0.9221], ["N", 0.292, 0.6113, 0.965], ["B", 0.616, 0.6914, 0.7307], ["O", 0.2684, 0.557, 0.7001], ["O", 0.0226, 0.0001, 0.6204], ["O", 0.9856, 0.5622, 0.7781], ["O", 0.098, 0.1539, 0.6605], ["O", 0.4965, 0.0339, 0.9656], ["O", 0.4406, 0.2573, 0.853], ["O", 0.8601, 0.4385, 0.7046], ["B", 0.752, 0.0112, 0.6369], ["N", 0.2134, 0.704, 0.8744], ["O", 0.3816, 0.4377, 0.847], ["O", 0.745, 0.0922, 0.7902], ["B", 0.2006, 0.7213, 0.9047], ["B", 0.1614, 0.5038, 0.6801], ["O", 0.5212, 0.8319, 0.879], ["B", 0.3505, 0.5307, 0.9496], ["O", 0.6252, 0.2928, 0.965], ["B", 0.7852, 0.4495, 0.6819], ["O", 0.3331, 0.6984, 0.6227], ["O", 0.6269, 0.3036, 0.6205], ["B", 0.7023, 0.2043, 0.8592], ["N", 0.9117, 0.338, 0.7461], ["B", 0.9963, 0.1683, 0.9637], ["B", 0.5228, 0.5479, 0.8507], ["O", 0.3328, 0.8343, 0.7787], ["B", 0.1256, 0.83, 0.9377], ["O", 0.2623, 0.8032, 0.8266], ["B", 0.9861, 0.5227, 0.6493], ["O", 0.5001, 0.0392, 0.6218], ["B", 0.1209, 0.2323, 0.8117], ["N", 0.1053, 0.4343, 0.8818], ["N", 0.242, 0.0868, 0.7419], ["O", 0.4019, 0.9538, 0.8649], ["B", 0.9082, 0.4351, 0.8383], ["O", 0.7271, 0.0042, 0.9238], ["B", 0.688, 0.9815, 0.7696], ["B", 0.1263, 0.2849, 0.6504], ["N", 0.9911, 0.8774, 0.7622], ["B", 0.1928, 0.8881, 0.6489], ["B", 0.4951, 0.1631, 0.9625], ["B", 0.5989, 0.7916, 0.8955], ["B", 0.8383, 0.8482, 0.7579], ["O", 0.6653, 0.7818, 0.7073], ["B", 0.6991, 0.6441, 0.8901], ["B", 0.1182, 0.9881, 0.7501], ["N", 0.2243, 0.1973, 0.8249], ["O", 0.6456, 0.4174, 0.6852], ["B", 0.8669, 0.0747, 0.7884], ["N", 0.2939, 0.8463, 0.6623], ["B", 0.8366, 0.3193, 0.7199], ["B", 0.2777, 0.7768, 0.6337], ["O", 0.4347, 0.3766, 0.6614], ["O", 0.7551, 0.6131, 0.9134], ["B", 0.5255, 0.3259, 0.6691]]}, "structure_after_r2scan": {"lattice_angstrom": [[9.228, 5.328, 0.0], [-9.228, 5.328, 0.0], [0.0, 0.0, 46.7]], "sites_fractional": [["Si", 0.0012, 0.499, 0.5876], ["Si", 0.1678, 0.8309, 0.5853], ["Si", 0.0072, 0.0003, 0.5858], ["Si", 0.1667, 0.3312, 0.5878], ["Si", 0.3351, 0.6696, 0.5866], ["Si", 0.3388, 0.166, 0.5862], ["Si", 0.5002, 0.5012, 0.5864], ["Si", 0.6755, 0.8376, 0.5863], ["Si", 0.5016, 0.0061, 0.5868], ["Si", 0.6625, 0.3296, 0.5868], ["Si", 0.8314, 0.6698, 0.5863], ["Si", 0.8306, 0.1604, 0.5858], ["C", 0.1667, 0.6637, 0.5727], ["C", 0.3332, 0.9983, 0.572], ["C", 0.1713, 0.1684, 0.5737], ["C", 0.332, 0.5003, 0.5744], ["C", 0.5046, 0.8371, 0.5747], ["C", 0.5007, 0.3361, 0.5726], ["C", 0.6655, 0.6671, 0.5726], ["C", 0.8402, 0.0011, 0.5721], ["C", 0.669, 0.1675, 0.5724], ["C", 0.8332, 0.5005, 0.5754], ["C", 0.0012, 0.8319, 0.5728], ["C", 0.9992, 0.331, 0.5746], ["Si", 0.1666, 0.6658, 0.5328], ["Si", 0.3334, 0.9997, 0.5325], ["Si", 0.1677, 0.1671, 0.5331], ["Si", 0.3327, 0.4998, 0.5333], ["Si", 0.501, 0.8344, 0.5334], ["Si", 0.5, 0.3339, 0.5328], ["Si", 0.6662, 0.6667, 0.5327], ["Si", 0.8347, 0.0002, 0.5324], ["Si", 0.6669, 0.1667, 0.5327], ["Si", 0.833, 0.4999, 0.5337], ["Si", 0.0002, 0.833, 0.5327], ["Si", 0.9997, 0.3327, 0.5334], ["C", 0.1667, 0.5, 0.5195], ["C", 0.3333, 0.8333, 0.5195], ["C", 0.1667, 1.0, 0.5195], ["C", 0.3333, 0.3333, 0.5195], ["C", 0.5, 0.6667, 0.5195], ["C", 0.5, 0.1667, 0.5195], ["C", 0.6667, 0.5, 0.5195], ["C", 0.8333, 0.8333, 0.5195], ["C", 0.6667, 1.0, 0.5195], ["C", 0.8333, 0.3333, 0.5195], ["C", 0.0, 0.6667, 0.5195], ["C", 0.0, 0.1667, 0.5195], ["Si", 0.1667, 0.5, 0.479], ["Si", 0.3333, 0.8333, 0.479], ["Si", 0.1667, 1.0, 0.479], ["Si", 0.3333, 0.3333, 0.479], ["Si", 0.5, 0.6667, 0.479], ["Si", 0.5, 0.1667, 0.479], ["Si", 0.6667, 0.5, 0.479], ["Si", 0.8333, 0.8333, 0.479], ["Si", 0.6667, 1.0, 0.479], ["Si", 0.8333, 0.3333, 0.479], ["Si", 0.0, 0.6667, 0.479], ["Si", 0.0, 0.1667, 0.479], ["C", 0.1667, 0.6667, 0.4655], ["C", 0.3333, 0.0, 0.4655], ["C", 0.1667, 0.1667, 0.4655], ["C", 0.3333, 0.5, 0.4655], ["C", 0.5, 0.8333, 0.4655], ["C", 0.5, 0.3333, 0.4655], ["C", 0.6667, 0.6667, 0.4655], ["C", 0.8333, 0.0, 0.4655], ["C", 0.6667, 0.1667, 0.4655], ["C", 0.8333, 0.5, 0.4655], ["C", 0.0, 0.8333, 0.4655], ["C", 0.0, 0.3333, 0.4655], ["Si", 0.1667, 0.6667, 0.4251], ["Si", 0.3333, 0.0, 0.4251], ["Si", 0.1667, 0.1667, 0.4251], ["Si", 0.3333, 0.5, 0.4251], ["Si", 0.5, 0.8333, 0.4251], ["Si", 0.5, 0.3333, 0.4251], ["Si", 0.6667, 0.6667, 0.4251], ["Si", 0.8333, 0.0, 0.4251], ["Si", 0.6667, 0.1667, 0.4251], ["Si", 0.8333, 0.5, 0.4251], ["Si", 0.0, 0.8333, 0.4251], ["Si", 0.0, 0.3333, 0.4251], ["C", 1.0, 0.5, 0.4117], ["C", 0.1667, 0.8333, 0.4117], ["C", 0.0, 0.0, 0.4117], ["C", 0.1667, 0.3333, 0.4117], ["C", 0.3333, 0.6667, 0.4117], ["C", 0.3333, 0.1667, 0.4117], ["C", 0.5, 0.5, 0.4117], ["C", 0.6667, 0.8333, 0.4117], ["C", 0.5, 1.0, 0.4117], ["C", 0.6667, 0.3333, 0.4117], ["C", 0.8333, 0.6667, 0.4117], ["C", 0.8333, 0.1667, 0.4117], ["Si", 1.0, 0.5, 0.3711], ["Si", 0.1667, 0.8333, 0.3711], ["Si", 0.0, 0.0, 0.3711], ["Si", 0.1667, 0.3333, 0.3711], ["Si", 0.3333, 0.6667, 0.3711], ["Si", 0.3333, 0.1667, 0.3711], ["Si", 0.5, 0.5, 0.3711], ["Si", 0.6667, 0.8333, 0.3711], ["Si", 0.5, 1.0, 0.3711], ["Si", 0.6667, 0.3333, 0.3711], ["Si", 0.8333, 0.6667, 0.3711], ["Si", 0.8333, 0.1667, 0.3711], ["C", 0.1667, 0.6667, 0.3576], ["C", 0.3333, 0.0, 0.3576], ["C", 0.1667, 0.1667, 0.3576], ["C", 0.3333, 0.5, 0.3576], ["C", 0.5, 0.8333, 0.3576], ["C", 0.5, 0.3333, 0.3576], ["C", 0.6667, 0.6667, 0.3576], ["C", 0.8333, 0.0, 0.3576], ["C", 0.6667, 0.1667, 0.3576], ["C", 0.8333, 0.5, 0.3576], ["C", 0.0, 0.8333, 0.3576], ["C", 0.0, 0.3333, 0.3576], ["H", 0.1667, 0.6667, 0.3347], ["H", 0.3333, 0.0, 0.3347], ["H", 0.1667, 0.1667, 0.3347], ["H", 0.3333, 0.5, 0.3347], ["H", 0.5, 0.8333, 0.3347], ["H", 0.5, 0.3333, 0.3347], ["H", 0.6667, 0.6667, 0.3347], ["H", 0.8333, 0.0, 0.3347], ["H", 0.6667, 0.1667, 0.3347], ["H", 0.8333, 0.5, 0.3347], ["H", 0.0, 0.8333, 0.3347], ["H", 0.0, 0.3333, 0.3347], ["Si", 0.0031, 0.5021, 0.001], ["Si", 0.1659, 0.834, 0.9997], ["Si", 0.9974, 0.0004, 0.0006], ["Si", 0.1617, 0.3284, 0.0016], ["Si", 0.3266, 0.6563, 0.0004], ["Si", 0.3344, 0.1661, 0.0004], ["Si", 0.4922, 0.4993, 0.9996], ["Si", 0.6666, 0.8363, 0.0006], ["Si", 0.4974, 0.9997, 0.9999], ["Si", 0.6628, 0.3302, 0.9998], ["Si", 0.8287, 0.6638, 0.9992], ["Si", 0.834, 0.1666, 0.0012], ["C", 0.1671, 0.669, 0.0139], ["C", 0.3311, 0.9984, 0.014], ["C", 0.1672, 0.1641, 0.0138], ["C", 0.3286, 0.4944, 0.0149], ["C", 0.4953, 0.8302, 0.012], ["C", 0.4994, 0.336, 0.0134], ["C", 0.6634, 0.6659, 0.0124], ["C", 0.832, 0.9993, 0.0148], ["C", 0.6664, 0.1652, 0.0135], ["C", 0.8317, 0.498, 0.012], ["C", 0.9967, 0.8317, 0.012], ["C", 0.9988, 0.3346, 0.0146], ["Si", 0.1673, 0.6675, 0.0541], ["Si", 0.3327, 0.9994, 0.054], ["Si", 0.1675, 0.1662, 0.0541], ["Si", 0.3322, 0.4984, 0.0545], ["Si", 0.4987, 0.8329, 0.0535], ["Si", 0.4997, 0.3342, 0.0538], ["Si", 0.666, 0.6663, 0.0534], ["Si", 0.8331, 0.9998, 0.0544], ["Si", 0.667, 0.1663, 0.0539], ["Si", 0.8326, 0.499, 0.0535], ["Si", 0.9993, 0.8333, 0.0535], ["Si", 0.9999, 0.3339, 0.0544], ["C", 0.1667, 0.5, 0.0673], ["C", 0.3333, 0.8333, 0.0673], ["C", 0.1667, 1.0, 0.0673], ["C", 0.3333, 0.3333, 0.0673], ["C", 0.5, 0.6667, 0.0673], ["C", 0.5, 0.1667, 0.0673], ["C", 0.6667, 0.5, 0.0673], ["C", 0.8333, 0.8333, 0.0673], ["C", 0.6667, 1.0, 0.0673], ["C", 0.8333, 0.3333, 0.0673], ["C", 0.0, 0.6667, 0.0673], ["C", 0.0, 0.1667, 0.0673], ["Si", 0.1667, 0.5, 0.1078], ["Si", 0.3333, 0.8333, 0.1078], ["Si", 0.1667, 1.0, 0.1078], ["Si", 0.3333, 0.3333, 0.1078], ["Si", 0.5, 0.6667, 0.1078], ["Si", 0.5, 0.1667, 0.1078], ["Si", 0.6667, 0.5, 0.1078], ["Si", 0.8333, 0.8333, 0.1078], ["Si", 0.6667, 1.0, 0.1078], ["Si", 0.8333, 0.3333, 0.1078], ["Si", 0.0, 0.6667, 0.1078], ["Si", 0.0, 0.1667, 0.1078], ["C", 0.1667, 0.6667, 0.1213], ["C", 0.3333, 0.0, 0.1213], ["C", 0.1667, 0.1667, 0.1213], ["C", 0.3333, 0.5, 0.1213], ["C", 0.5, 0.8333, 0.1213], ["C", 0.5, 0.3333, 0.1213], ["C", 0.6667, 0.6667, 0.1213], ["C", 0.8333, 0.0, 0.1213], ["C", 0.6667, 0.1667, 0.1213], ["C", 0.8333, 0.5, 0.1213], ["C", 0.0, 0.8333, 0.1213], ["C", 0.0, 0.3333, 0.1213], ["Si", 0.1667, 0.6667, 0.1618], ["Si", 0.3333, 0.0, 0.1618], ["Si", 0.1667, 0.1667, 0.1618], ["Si", 0.3333, 0.5, 0.1618], ["Si", 0.5, 0.8333, 0.1618], ["Si", 0.5, 0.3333, 0.1618], ["Si", 0.6667, 0.6667, 0.1618], ["Si", 0.8333, 0.0, 0.1618], ["Si", 0.6667, 0.1667, 0.1618], ["Si", 0.8333, 0.5, 0.1618], ["Si", 0.0, 0.8333, 0.1618], ["Si", 0.0, 0.3333, 0.1618], ["C", 1.0, 0.5, 0.1751], ["C", 0.1667, 0.8333, 0.1751], ["C", 0.0, 0.0, 0.1751], ["C", 0.1667, 0.3333, 0.1751], ["C", 0.3333, 0.6667, 0.1751], ["C", 0.3333, 0.1667, 0.1751], ["C", 0.5, 0.5, 0.1751], ["C", 0.6667, 0.8333, 0.1751], ["C", 0.5, 1.0, 0.1751], ["C", 0.6667, 0.3333, 0.1751], ["C", 0.8333, 0.6667, 0.1751], ["C", 0.8333, 0.1667, 0.1751], ["Si", 1.0, 0.5, 0.2157], ["Si", 0.1667, 0.8333, 0.2157], ["Si", 0.0, 0.0, 0.2157], ["Si", 0.1667, 0.3333, 0.2157], ["Si", 0.3333, 0.6667, 0.2157], ["Si", 0.3333, 0.1667, 0.2157], ["Si", 0.5, 0.5, 0.2157], ["Si", 0.6667, 0.8333, 0.2157], ["Si", 0.5, 1.0, 0.2157], ["Si", 0.6667, 0.3333, 0.2157], ["Si", 0.8333, 0.6667, 0.2157], ["Si", 0.8333, 0.1667, 0.2157], ["C", 0.1667, 0.6667, 0.2292], ["C", 0.3333, 0.0, 0.2292], ["C", 0.1667, 0.1667, 0.2292], ["C", 0.3333, 0.5, 0.2292], ["C", 0.5, 0.8333, 0.2292], ["C", 0.5, 0.3333, 0.2292], ["C", 0.6667, 0.6667, 0.2292], ["C", 0.8333, 0.0, 0.2292], ["C", 0.6667, 0.1667, 0.2292], ["C", 0.8333, 0.5, 0.2292], ["C", 0.0, 0.8333, 0.2292], ["C", 0.0, 0.3333, 0.2292], ["H", 0.1667, 0.6667, 0.2521], ["H", 0.3333, 0.0, 0.2521], ["H", 0.1667, 0.1667, 0.2521], ["H", 0.3333, 0.5, 0.2521], ["H", 0.5, 0.8333, 0.2521], ["H", 0.5, 0.3333, 0.2521], ["H", 0.6667, 0.6667, 0.2521], ["H", 0.8333, 0.0, 0.2521], ["H", 0.6667, 0.1667, 0.2521], ["H", 0.8333, 0.5, 0.2521], ["H", 0.0, 0.8333, 0.2521], ["H", 0.0, 0.3333, 0.2521], ["O", 0.1694, 0.8371, 0.9647], ["O", 0.6967, 0.6728, 0.8869], ["B", 0.4547, 0.7579, 0.7562], ["O", 0.029, 0.5222, 0.966], ["O", 0.4603, 0.5012, 0.9649], ["O", 0.4142, 0.2645, 0.7226], ["O", 0.8802, 0.3981, 0.8111], ["O", 0.5787, 0.5287, 0.8382], ["B", 0.675, 0.8554, 0.9379], ["O", 0.0814, 0.3421, 0.6691], ["N", 0.7356, 0.1375, 0.7105], ["B", 0.5671, 0.9144, 0.8732], ["B", 0.3787, 0.123, 0.7285], ["B", 0.7781, 0.776, 0.6354], ["O", 0.1665, 0.3269, 0.6228], ["B", 0.3755, 0.5782, 0.7176], ["B", 0.1549, 0.5275, 0.8635], ["N", 0.5339, 0.9552, 0.6938], ["B", 0.8046, 0.063, 0.8992], ["O", 0.2939, 0.3158, 0.758], ["O", 0.4282, 0.4629, 0.7965], ["O", 0.7959, 0.7794, 0.6647], ["O", 0.9892, 0.7459, 0.9272], ["B", 0.6925, 0.038, 0.687], ["O", 0.1968, 0.8653, 0.7908], ["O", 0.814, 0.651, 0.9645], ["B", 0.9965, 0.2804, 0.8775], ["B", 0.0959, 0.0338, 0.6461], ["B", 0.3934, 0.365, 0.7359], ["O", 0.996, 0.0343, 0.9658], ["B", 0.5063, 0.5583, 0.8176], ["N", 0.9032, 0.2631, 0.853], ["B", 0.1573, 0.5673, 0.9518], ["B", 0.5004, 0.5051, 0.6498], ["O", 0.3607, 0.1574, 0.6204], ["O", 0.5019, 0.1094, 0.7317], ["O", 0.0906, 0.4993, 0.8371], ["B", 0.3885, 0.1999, 0.8349], ["O", 0.7606, 0.0177, 0.6652], ["B", 0.4079, 0.7159, 0.808], ["B", 0.6716, 0.7132, 0.6802], ["O", 0.5926, 0.8733, 0.7586], ["O", 0.8201, 0.6916, 0.6208], ["O", 0.5891, 0.4204, 0.8822], ["O", 0.6702, 0.1083, 0.8282], ["O", 0.127, 0.2928, 0.9667], ["O", 0.5417, 0.6239, 0.6672], ["O", 0.9451, 0.1766, 0.8987], ["O", 0.1874, 0.2627, 0.8032], ["B", 0.3346, 0.7796, 0.8548], ["O", 0.9726, 0.6493, 0.799], ["O", 0.0159, 0.4996, 0.6224], ["O", 0.1409, 0.9523, 0.6611], ["O", 0.441, 0.0103, 0.8038], ["O", 0.1069, 0.5677, 0.6702], ["O", 0.3939, 0.7018, 0.7303], ["O", 0.2279, 0.8195, 0.9162], ["B", 0.0099, 0.4007, 0.7562], ["O", 0.8582, 0.4771, 0.6593], ["N", 0.1813, 0.8127, 0.6216], ["O", 0.8134, 0.1279, 0.6207], ["N", 0.8224, 0.857, 0.7665], ["B", 0.9658, 0.5208, 0.7953], ["B", 0.3017, 0.9885, 0.8032], ["N", 0.4683, 0.5179, 0.7274], ["O", 0.3084, 0.4596, 0.9238], ["O", 0.0256, 0.008, 0.8007], ["N", 0.7181, 0.8604, 0.6229], ["B", 0.4157, 0.8997, 0.6779], ["O", 0.368, 0.1646, 0.9656], ["N", 0.7055, 0.0457, 0.8765], ["O", 0.504, 0.1783, 0.6622], ["O", 0.6727, 0.8594, 0.9665], ["B", 0.5824, 0.0746, 0.7154], ["B", 0.544, 0.1049, 0.8228], ["B", 0.0603, 0.7695, 0.7822], ["B", 0.856, 0.6469, 0.9373], ["O", 0.5857, 0.727, 0.9247], ["O", 0.8699, 0.1696, 0.9665], ["B", 0.4979, 0.166, 0.6311], ["B", 0.2013, 0.4697, 0.9095], ["O", 0.501, 0.5206, 0.621], ["B", 0.3046, 0.351, 0.7861], ["O", 0.7297, 0.6188, 0.7452], ["O", 0.5153, 0.6907, 0.818], ["N", 0.1527, 0.5647, 0.9211], ["N", 0.2958, 0.6038, 0.9645], ["B", 0.6229, 0.6178, 0.7276], ["O", 0.2692, 0.512, 0.6977], ["O", 0.0244, 0.9931, 0.6206], ["O", 0.0501, 0.5108, 0.7734], ["O", 0.1121, 0.1507, 0.66], ["O", 0.4985, 0.0352, 0.9652], ["O", 0.5185, 0.2029, 0.8367], ["O", 0.8666, 0.3998, 0.7064], ["B", 0.7595, 0.0011, 0.636], ["N", 0.231, 0.6764, 0.8739], ["O", 0.3816, 0.3017, 0.8514], ["O", 0.8123, 0.0341, 0.7868], ["B", 0.2044, 0.6923, 0.9038], ["B", 0.1561, 0.4794, 0.6797], ["O", 0.5571, 0.7832, 0.8774], ["B", 0.3613, 0.526, 0.9505], ["O", 0.6277, 0.2942, 0.9652], ["B", 0.7925, 0.4215, 0.6849], ["O", 0.3347, 0.6901, 0.6223], ["O", 0.6279, 0.2986, 0.6205], ["B", 0.7567, 0.1415, 0.852], ["N", 0.9635, 0.2936, 0.7388], ["B", 0.9961, 0.1642, 0.9631], ["B", 0.5185, 0.417, 0.8575], ["O", 0.371, 0.7015, 0.7798], ["B", 0.1288, 0.8053, 0.9368], ["O", 0.3294, 0.7438, 0.8268], ["B", 0.9929, 0.5122, 0.6505], ["O", 0.5019, 0.0335, 0.6213], ["B", 0.1581, 0.1232, 0.8072], ["N", 0.1358, 0.4097, 0.8814], ["N", 0.2384, 0.0063, 0.7317], ["O", 0.4462, 0.9139, 0.8637], ["B", 0.955, 0.381, 0.8332], ["O", 0.7689, 0.9726, 0.9221], ["B", 0.7243, 0.9147, 0.7691], ["B", 0.1199, 0.2727, 0.6497], ["N", 0.0033, 0.7871, 0.755], ["B", 0.1988, 0.8812, 0.6487], ["B", 0.4976, 0.1648, 0.9624], ["B", 0.6146, 0.728, 0.8957], ["B", 0.8453, 0.7485, 0.7544], ["O", 0.6801, 0.735, 0.7091], ["B", 0.6848, 0.5447, 0.8963], ["B", 0.1185, 0.9026, 0.7406], ["N", 0.2743, 0.0975, 0.8164], ["O", 0.6549, 0.395, 0.6884], ["B", 0.9056, 0.9781, 0.7857], ["N", 0.2986, 0.838, 0.6619], ["B", 0.8583, 0.2781, 0.7185], ["B", 0.2784, 0.7673, 0.6335], ["O", 0.4567, 0.3739, 0.6617], ["O", 0.7604, 0.5409, 0.9191], ["B", 0.5375, 0.3142, 0.6707]]}, "definitions": "The barrier for holes is the channel's valence edge less the insulator's, and that for electrons is the insulator's conduction edge less the channel's. By our own rule, the glass's valence edge passes over one filled level for every 20 anions, which in oxides usually puts it 0.2 to 0.7 eV under the highest, and with nitrogen can put it further. Its conduction edge passes over up to as many empty levels that are spread over fewer than ten atoms.", "run_times": ["r²SCAN and HSE06 on the channel's crystal (8 atoms): 8 s on 16 vCPUs (Intel Xeon).", "melt, quench and vibrations of the glass with PET-MAD, 6 runs (137 atoms): 1,628 to 3,449 s each on 4 vCPUs (AMD EPYC, Intel Xeon).", "r²SCAN relaxation of the glass in the DFT code, 6 runs (137 atoms): 357 to 791 s each on 16 vCPUs (AMD EPYC, Intel Xeon).", "levels of the glass in the DFT code, once with HSE06 and twice with dielectric-dependent PBE0, 6 runs (137 atoms): 206 to 301 s each on 16 vCPUs (AMD EPYC).", "melt and quench of the insulator on the channel with PET-MAD, 10 runs (309 atoms): 656 to 1,966 s each on 16 vCPUs (AMD EPYC, Intel Xeon).", "r²SCAN relaxation of the stack in the DFT code, 10 runs (405 atoms): 210 to 506 s each on 16 vCPUs (Intel Xeon)."]}